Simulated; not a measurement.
{"formula": "Na2CaPaS4", "space_group": "P2/m", "property": "Bader charges", "method": {"name": "r²SCAN, with Bader's analysis of the density", "program": "our DFT code", "known_error": "In our tests on over 100 crystals, our DFT code's and VASP's mean charges of an element differed by 0.01 e in the median, and by about 0.3 e at most, in perchlorates, where our DFT code's match a calculation with all the electrons."}, "notes": ["A Bader charge is not an oxidation state: in a salt it's usually smaller, and in an alloy it also counts how the atoms share the space.", "Our own script averages the atoms' charges, and gives any maximum of the density on a bond between two like atoms of a non-metal or metalloid to those atoms.", "The values leave out spin–orbit coupling.", "The remaining notes are on the crystal's structure and ground state.", "Few compounds of Pa have been made, so a missing competing phase is likelier than usual.", "A partly filled 5f shell has several states in r²SCAN, and a calculation can end in one that is up to 0.1 eV per atom above the lowest, with another gap and another ranking of the magnetic orders.", "r²SCAN puts the filled 5f levels of protactinium too high and the empty ones too low, so the real gap may be much wider than r²SCAN's.", "With spin–orbit coupling a gap in r²SCAN is usually too narrow, so it needn't be nearer the real one than the gap without.", "r²SCAN can choose the wrong magnetic order, or give one to a crystal that really has none."], "caution": "The crystal's structure or ground state is in some doubt; see the notes after the results.", "values": {"mean_charges_e": {"Na": 0.87, "Ca": 1.52, "Pa": 2.23, "S": -1.37}, "mean_basin_volumes_Å3": {"Na": 9.5, "Ca": 13.2, "Pa": 20.3, "S": 34.0}}, "structure": {"cell": {"a": 6.994, "b": 4.085, "c": 6.992, "beta": 109.18}, "sites": [["Na", "1a", 0, 0, 0], ["Na", "1e", 0.5, 0.5, 0], ["Ca", "1f", 0, 0.5, 0.5], ["Pa", "1g", 0.5, 0, 0.5], ["S", "2m", 0.2546, 0, 0.7292], ["S", "2n", 0.265, 0.5, 0.2684]], "relaxed_in": "r²SCAN", "starting_structure": "a calculated one from the Alexandria database"}, "ground_state": {"method": "r²SCAN", "program": "our DFT code", "energy_above_hull_meV_per_atom": 13, "magnetic_order": "antiferromagnetic"}, "notes_on_the_results": {"notes": ["The remaining notes are on the crystal's structure and ground state.", "The ground state's moments on protactinium are the spins alone, without the orbital moments that spin–orbit coupling brings. The real moments on protactinium, and their order, may be quite different, or they may vanish."]}, "run_times": {"this_property": ["Our DFT code, r²SCAN single point with Bader charges (16 atoms, 120 k-points, spin-polarised): 41 s on 16 vCPUs (Intel Xeon)."]}}